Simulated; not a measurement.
{"formula": "ZrIn", "space_group": "P4/mmm", "property": "surface energy and work function", "of": {"face": "(0 0 1)", "terminations": ["In, with Zr at 2.22 Å beneath it as cut", "Zr, with In at 2.22 Å beneath it as cut"]}, "method": {"name": "r²SCAN on a slab", "program": "dft", "known_error": "In our r²SCAN tests, work functions were 0.2 eV too low on average and up to 0.7 (37 faces of 16 crystals), and five elements' mean surface energies within 21% of measurement; compounds' are untested."}, "notes": ["The surface stress is rough: in our test on one face of a metal, it went from 0.8 to 1.9 N/m with the mesh and the thickness.", "The cut breaks 40.4 Zr–In (3.14 Å) bonds per nm², for the two new faces together.", "The slab's two sides differ, so its energy and stress are their means, and any pair of numbers is in the order of the terminations.", "The slab is bare and stoichiometric. A learned potential (PET-OMat) chose its cut and starting positions, from which r²SCAN relaxed it, with its middle held. A reconstruction may have been missed, and no other thickness was tried."], "values": {"mean_surface_energy_J_per_m2": 1.85, "work_function_eV": [4.01, 4.26], "mean_tensile_surface_stress_averaged_over_directions_N_per_m": 1.1, "outer_atoms_move_out_from_slab_middle_A": [{"In": -0.08}, {"Zr": -0.07}]}, "structure": {"cell": {"a": 3.146, "c": 4.432}, "sites": [["Zr", "1a", 0, 0, 0], ["In", "1d", 0.5, 0.5, 0.5]], "relaxed_in": "r²SCAN", "starting_structure": "a calculated one from the Materials Project", "slab": {"atoms": 8, "thickness_A": 17.7, "surface_cell": {"a": 3.15, "b": 3.15, "gamma": 90.0}}}, "ground_state": {"method": "r²SCAN", "program": "dft", "energy_above_hull_meV_per_atom": 0, "magnetic_order": "none"}, "run_times": {"this_property": ["The learned potential PET-OMat, first guess at the structure, which DFT may not use (2 atoms): 14 s on 4 vCPUs (AMD EPYC).", "The learned potential PET-OMat, screening and relaxations of candidate slabs, 3 runs (at most 112 atoms): from 17 s (1 face) to 38 s (12 faces) on 16 vCPUs, summing to 72 s.", "r²SCAN relaxation in a fixed cell (12 atoms, 84 k-points, cell with vacuum, 4 steps): 3 s on one H100 GPU.", "r²SCAN single point, 3 runs: from 15 s (4 atoms, 2,646 k-points) to 41 s (2 atoms, 4,680 k-points) on 4 vCPUs, summing to 94 s.", "r²SCAN relaxation in a fixed cell (8 atoms, 144 k-points, cell with vacuum, 5 steps): 22 s on 4 vCPUs (AMD EPYC).", "r²SCAN relaxation in a fixed cell, 2 runs (cell with vacuum): 41 s (20 atoms, 60 k-points, 5 steps) and 58 s (10 atoms, 108 k-points, 4 steps) on 16 vCPUs (Intel Xeon).", "r²SCAN single point, 4 runs: from 13 s (2 atoms, 4,860 k-points) to 64 s (10 atoms, 234 k-points, cell with vacuum) on 4 vCPUs, summing to 2.0 min.", "r²SCAN single point (20 atoms, 126 k-points, cell with vacuum): 32 s on 16 vCPUs (Intel Xeon).", "Together these used 71 vCPU-minutes and 3 s of an H100.", "These runs were for 4 cuts of its faces together."]}}